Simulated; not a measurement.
{"material": "amorphous Hf₅₁Al₄₉ oxynitride with 34% N", "nominal_atomic_percent": {"Al": 19.6, "Hf": 20.4, "N": 20.4, "O": 39.6}, "how_its_cells_were_made": "The learned potential PET-MAD-S 1.6 cooled 6 melts of about 100 atoms (starting temperature 4100 to 4500 K) at 91 to 300 K/ps, with its pressure corrected to DFT's, to 45% of their starting temperature, and then to 300 K in a few ps. VASP, in r²SCAN+rVV10 without spin, then relaxed each glass's atoms and volume at 0 K. Springs kept the hot anions from pairing. So fast a quench leaves more disorder than a real glass has, and the composition may really crystallise or unmix.", "cell": "Number 3 of 6. One cell's values scatter about the glass's.", "atoms_in_the_cell": {"Al": 20, "Hf": 20, "N": 20, "O": 40}, "structure": {"method": "A learned potential's quench, last relaxed in r²SCAN+rVV10 by our DFT code.", "cubic_cell_side_angstrom": 10.595, "positions_angstrom": {"Al": [[8.98, 2.59, 0.87], [2.72, 0.97, 8.33], [6.59, 7.67, 9.75], [3.45, 3.91, 1.19], [6.26, 4.57, 9.84], [7.97, 10.37, 0.82], [2.31, 0.74, 0.9], [4.95, 6.12, 7.26], [1.63, 6.39, 6.47], [6.39, 2.83, 1.21], [7.62, 8.23, 2.08], [5.24, 2.92, 7.27], [8.81, 5.95, 9.18], [3.39, 8.72, 6.84], [8.14, 2.92, 8.56], [4.93, 7.38, 1.86], [5.69, 2.26, 4.23], [10.52, 9.42, 1.68], [9.28, 4.93, 6.45], [8.23, 0.96, 6.77]], "Hf": [[1.05, 3.31, 2.78], [5.07, 0.16, 1.93], [0.37, 9.77, 6.15], [1.51, 6.3, 1.38], [8.86, 5.36, 1.37], [5.33, 9.42, 4.61], [6.87, 5.61, 4.13], [0.41, 2.46, 6.32], [0.74, 4.47, 9.35], [8.43, 9.94, 4.38], [5.77, 0.11, 7.9], [10.45, 0.49, 9.4], [0.45, 7.81, 9.09], [3.6, 6.08, 4.39], [8.48, 2.46, 3.94], [2.37, 8.81, 3.44], [3.77, 8.66, 9.88], [7.91, 7.92, 6.67], [10.29, 6.72, 4.11], [2.89, 1.16, 5.11]], "N": [[5.87, 8.87, 2.45], [1.58, 2.65, 4.62], [3.88, 8.11, 4.96], [9.66, 8.46, 5.26], [3.93, 0.04, 3.63], [7.43, 9.92, 6.96], [8.24, 6.66, 2.77], [7.92, 3.6, 2.15], [1.7, 0.89, 6.82], [0.07, 5.16, 2.55], [6.87, 2.04, 7.44], [8.81, 9.7, 2.37], [3.76, 10.31, 0.53], [1.71, 6.95, 4.41], [9.15, 4.46, 8.18], [6.99, 0.91, 4.22], [7.44, 3.14, 10.21], [10.3, 6.22, 10.44], [9.58, 0.79, 5.45], [7.38, 6.0, 10.29]], "O": [[6.7, 0.96, 1.02], [5.51, 5.93, 5.55], [2.04, 7.72, 10.36], [10.36, 3.36, 0.14], [3.15, 9.84, 8.36], [3.2, 7.45, 2.1], [0.53, 7.95, 2.42], [5.27, 6.05, 2.96], [8.27, 6.05, 5.57], [5.07, 7.28, 0.11], [1.65, 8.21, 6.88], [5.07, 3.96, 0.49], [4.03, 7.5, 7.97], [2.8, 4.79, 2.63], [1.58, 10.15, 4.64], [9.19, 7.35, 8.17], [10.46, 9.35, 10.52], [9.32, 3.45, 5.47], [4.3, 1.75, 8.25], [9.4, 1.64, 8.05], [1.33, 10.39, 1.99], [2.28, 4.8, 0.11], [2.47, 2.42, 1.51], [6.79, 3.64, 4.51], [7.64, 8.69, 0.3], [10.44, 9.63, 8.1], [7.05, 8.35, 4.79], [5.77, 9.31, 9.26], [5.38, 4.53, 8.15], [9.98, 2.16, 2.55], [9.11, 0.93, 0.19], [4.52, 10.21, 6.36], [1.29, 3.28, 7.9], [0.18, 5.58, 5.82], [1.7, 1.09, 9.82], [6.53, 7.07, 7.9], [1.18, 6.11, 8.2], [4.56, 2.45, 5.6], [3.21, 5.57, 6.32], [5.17, 2.35, 2.52]]}}, "density": {"method": "The volume that VASP's r²SCAN+rVV10 gave after the learned potential's quench.", "known_error": "It was 4% from the measured density (root mean square) in 45 oxide glasses and dense films.", "g_per_cm3": 7.02}, "thermal_conductivity": {"method": "Calculated by the harmonic theory of Allen and Feldman, in r²SCAN+rVV10 without spin, by our plane-wave PAW DFT code. That relaxed the cell's atoms again at its volume, to 0.003 eV/Å, and found its force constants by perturbation theory, at 500 eV and Γ. They were interpolated to 4×4×4 wavevectors, with the long-ranged forces of the Born charges. A mode's diffusivity sums its couplings to the others by the heat flux, and we gave that sum's delta function a Gaussian's standard deviation of 1.3 meV, which is four spacings of the lower half of the modes. The modes have Bose–Einstein statistics, and the structure is frozen at every temperature. Anharmonicity, the long free paths of sound waves, any electrons' heat and a film's interfaces are left out.", "known_error": "It usually reads low, and it failed its check on films. For about 55 bulk oxide glasses at room temperature, it gave a median 0.8 of the measured value, and 0.65 to 1.1 for eight in ten. About a quarter of those were measured as diffusivities, which we multiplied by our own heat capacities. For 19 oxide and nitride films the median was 0.8 too, but that range was 0.5 to 1.6, and it predicted the changes between one laboratory's films no better than assuming none. In–Zn and In–Ga–Zn oxides read 0.45 to 0.75, and no oxide of Hf or Zr could be checked. Other temperatures are nearly unchecked, and the cold values can be much lower still, as Si₃N₄'s was at 100 K.", "at_300_k_w_per_m_k": 0.813, "along_x_y_and_z_at_300_k_w_per_m_k": [0.817, 0.784, 0.838], "by_temperature_w_per_m_k": {"100 K": 0.344, "150 K": 0.504, "200 K": 0.635, "250 K": 0.737, "300 K": 0.813, "400 K": 0.913, "500 K": 0.971, "600 K": 1.01}}, "dielectric_response": {"method": "Perturbation theory in r²SCAN+rVV10 by our DFT code, on a shifted 2×2×2 mesh, with the ions' part from the harmonic modes at Γ. One soft mode can dominate that part in a cell.", "known_error": "These weren't themselves checked against measurements. In 356 oxide cells both constants were a median 2% above those of a method in VASP, whose static constant erred by about 25% against measured oxides. That one was 1.6 to 1.8 times too high for five of nine films with much La or Zr, and only 0.4 to 0.6 of the four highest measured constants, those of Nb₂O₅, SrTa₂O₆, LaLuO₃ and a bismuth borate.", "electronic_dielectric_constant": 4.48, "static_dielectric_constant": 18.1, "mean_born_charges_e": {"Al": 2.87, "Hf": 4.66, "N": -2.86, "O": -2.34}}, "notes_on_the_results": {"remarks": ["1 of the 6 melts showed Bragg peaks at first, and ended amorphous only when cooled again, faster."]}, "run_times": ["r²SCAN+rVV10 relaxation, perturbation theory with a field and Allen–Feldman sums in our DFT code (100 atoms): 623 s on 16 vCPUs (AMD EPYC)."]}